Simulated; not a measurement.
{"formula": "Y6As3PSe2", "space_group": "C2/m", "property": "Bader charges", "method": {"name": "r²SCAN, with Bader's analysis of the density", "program": "our DFT code", "known_error": "In our tests on over 100 crystals, our DFT code's and VASP's mean charges of an element differed by 0.01 e in the median, and by about 0.3 e at most, in perchlorates, where our DFT code's match a calculation with all the electrons."}, "notes": ["A Bader charge is not an oxidation state: in a salt it's usually smaller, and in an alloy it also counts how the atoms share the space.", "Our own script averages the atoms' charges, and gives any maximum of the density on a bond between two like atoms of a non-metal or metalloid to those atoms.", "Electrons between the atoms, as in an electride, count as an atom's unless the density has a maximum there."], "structure": {"cell": {"a": 17.81, "b": 4.082, "c": 8.183, "beta": 103.17}, "sites": [["Y", "4i", 0.1627, 0, 0.0904], ["Y", "4i", 0.1633, 0, 0.5743], ["Y", "4i", 0.4976, 0, 0.7421], ["As", "2a", 0, 0, 0], ["As", "4i", 0.3313, 0, 0.6663], ["P", "2c", 0, 0, 0.5], ["Se", "4i", 0.3325, 0, 0.1644]], "relaxed_in": "r²SCAN", "starting_structure": "a calculated one from the Alexandria database"}, "values": {"mean_charges_e": {"Y": 1.8, "As": -1.92, "P": -2.0, "Se": -1.52}, "mean_basin_volumes_Å3": {"Y": 15.6, "As": 33.1, "P": 32.1, "Se": 32.2}}, "ground_state": {"method": "r²SCAN", "program": "our DFT code", "energy_above_hull_meV_per_atom": 9, "magnetic_order": "none"}, "run_times": {"this_property": ["Our DFT code, r²SCAN single point with Bader charges (12 atoms, 288 k-points): 15 s on 16 vCPUs (AMD EPYC)."]}}